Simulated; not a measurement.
{"formula": "Mg6Pt", "space_group": "Cmcm", "property": "orbital make-up of the electronic states", "method": {"name": "r²SCAN, with Löwdin's projections of the states", "program": "our DFT code", "known_error": "In our tests on 61 crystals, our DFT code and VASP agreed within 0.05 eV on a centre and 1 point on a share nine times in ten, but another choice of orbitals often changes a share by 10 to 60% of itself, and typically moves a centre by 0.1 eV, or by 0.3 for an early metal's d and 0.7 for a metal's p."}, "notes": ["Our DFT code projects the states on free atoms' orbitals, made orthogonal by Löwdin's method, and our own script averages over energy, so counts and shares are approximate.", "A shell's centre is the mean energy of the middle 80% of its filled states, over all its element's atoms, and its marks are the means around their 10% and 90% points. Its count includes its share of the bonds, so a formally empty shell has one too.", "Energies are from the Fermi level, and states are counted down to −12 eV. A shell may have gaps between its marks, so its centre is a mean and needn't be a level. Weight in a distant band can pull a mark far out, and the centre too.", "Densities of states are of both spins, and are converged to about 5%, except beside narrow peaks and in dips. Those at the Fermi level are averaged over about 0.1 eV, so beside a steep edge they take in its tail.", "These states are calculated without spin–orbit coupling, which would split Pt 5d."], "caution": "Some of these results are doubtful; see the notes after them.", "structure": {"cell": {"a": 8.378, "b": 7.353, "c": 9.285}, "sites": [["Mg", "8e", 0.1736, 0, 0], ["Mg", "8f", 0, 0.3373, 0.0875], ["Mg", "8g", 0.1838, 0.7115, 0.25], ["Pt", "4c", 0, 0.0343, 0.25]], "relaxed_in": "r²SCAN", "starting_structure": "a calculated one from the Alexandria database"}, "values": {"filled_shells": {"Pt 5d": {"electrons_per_atom": 9.5, "centre_eV": -3.46, "lower_mark_eV": -4.1, "upper_mark_eV": -2.4}}, "states_at_the_fermi_level_per_eV_per_atom": 0.36, "mean_states_per_eV_per_atom_in_ranges_from_the_fermi_level": {"−1.5 to 0 eV": 0.39, "−0.3 to 0 eV": 0.39, "0 to 0.3 eV": 0.33, "0 to 1.5 eV": 0.32}, "shares_at_the_fermi_level_percent": {"Pt 5d": 5, "the rest": 95}, "states_at_the_fermi_level_per_eV_per_atom_of_its_element": {"Pt 5d": 0.13}}, "ground_state": {"method": "r²SCAN", "program": "our DFT code", "energy_above_hull_meV_per_atom": 7, "magnetic_order": "none"}, "notes_on_the_results": {"notes": ["Within 1.5 eV of the Fermi level the density of states, per eV and atom and averaged over about 0.1 eV, is highest (0.43) at −0.30 eV. Within 1.5 eV of the Fermi level it is lowest (0.25) at +0.90 eV.", "The rest of the states lies in shells that aren't named, such as most elements' outer s, or in no orbital, as between the atoms. At the Fermi level it is so large that the named shells are a poor description. Most metals' empty p shells aren't projected on, so their neighbours' counts and shares take in part of that weight."]}, "run_times": {"this_property": ["Our DFT code, r²SCAN single point with density of states (14 atoms, 196 k-points, 1,008-point k-mesh for the density of states): 30 s on 16 vCPUs (AMD EPYC)."]}}